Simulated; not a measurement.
{"formula": "Cs4TeS", "space_group": "P4/mmm", "property": "effective masses", "method": {"name": "r²SCAN+rVV10 without spin–orbit coupling or phonons, as the bare bands' conductivity masses, averaged over each edge's carriers at 300 K", "program": "The DFT code and BoltzTraP2 26.3.1", "known_error": "In our tests against HSE06 with spin–orbit coupling, r²SCAN's mean masses were 8% off for the electrons of 12 semiconductors and 13% off for the holes of nine, which were mostly too light."}, "notes": ["A carrier's mass is the harmonic mean over directions.", "The distance to the next band is the least at one k-point, among the states within 0.1 eV of the edge.", "Spin–orbit coupling on its heavy atoms can change the masses markedly.", "The remaining notes are on the crystal's structure and ground state.", "The gap in r²SCAN+rVV10 is typically 20 to 30% too narrow, by our tests."], "caution": "Some of these results are doubtful; see the notes after them.", "values": {"electron_mass_mₑ": 0.38, "electron_masses_by_direction_mₑ": {"in the ab plane": 0.4, "along c": 0.34}, "electron_density_of_states_mass_mₑ": 0.37, "effective_density_of_conduction_states_at_300_K_per_cm3": 5.7e+18, "conduction_bottom_at": "Γ", "distance_to_the_next_conduction_band_eV": 0.48, "hole_mass_mₑ": 2.8, "hole_masses_by_direction_mₑ": {"in the ab plane": 2.5, "along c": 3.9}, "hole_density_of_states_mass_mₑ": 5.5, "effective_density_of_valence_states_at_300_K_per_cm3": 3.3e+20, "valence_top_at": "M", "distance_to_the_next_valence_band_eV": 0.0}, "structure": {"cell": {"a": 5.93, "c": 8.61}, "sites": [["Cs", "4i", 0, 0.5, 0.2705], ["Te", "1a", 0, 0, 0], ["S", "1d", 0.5, 0.5, 0.5]], "relaxed_in": "r²SCAN+rVV10", "starting_structure": "a calculated one from the Open Quantum Materials Database"}, "ground_state": {"method": "r²SCAN+rVV10", "program": "dft", "energy_above_hull_meV_per_atom": 34, "magnetic_order": "none"}, "notes_on_the_results": {"notes": ["HSE06 puts the valence top at Γ, so the holes' masses may differ from these.", "With spin–orbit coupling the valence top is at Γ, so the holes' masses may differ from these."]}, "run_times": {"this_property": ["r²SCAN+rVV10 single point with band energies (6 atoms, 36 k-points, bands at 30 k-points): 12 s on 4 vCPUs (Intel Xeon).", "r²SCAN+rVV10 single point with band energies, 4 runs (6 atoms, 36 k-points): from 3 s (bands at 89 k-points) to 13 s (bands at 320 k-points) on 16 vCPUs, summing to 33 s.", "BoltzTraP2, band interpolation and Boltzmann transport (6 atoms, 7 bands, 298 irreducible k-points): 5 s on 4 vCPUs (AMD EPYC).", "Together these used 9.9 vCPU-minutes."]}}